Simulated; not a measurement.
{"formula": "Ba6Mg7F26", "space_group": "Immm", "property": "infrared spectrum", "method": {"name": "r²SCAN, from the harmonic vibrations at Γ and the Born charges", "program": "dft", "known_error": "In our tests of r²SCAN on 200 measured infrared and Raman lines of 41 crystals, half of the frequencies were within 1.6% and nine in ten within 7%, soft ones worst, but no intensity was compared with a measurement."}, "notes": ["By symmetry, the optical modes are 18Ag + 11B1g + 13B2g + 15B3g, seen in Raman spectra alone; 16B1u + 18B2u + 16B3u, seen in infrared spectra alone; and 7Au, seen in neither.", "Only a few kinds of bond are examined in naming a mode's motion, so it may also stretch others.", "The lines are at their harmonic, transverse frequencies. Stability away from Γ wasn't calculated. Intensities are areas, averaged over directions and for a mole of the formula as it's written. A relative one has the largest as 100, and is null where symmetry forbids the line. Brackets give the direction of the field that is absorbed. Only the main shares of the kinetic energy are given.", "The remaining notes are on the crystal's structure and ground state.", "The gap of a halide in r²SCAN is typically 25 to 35% too narrow, by our tests."], "caution": "Some of these results are doubtful; see the notes after them.", "structure": {"cell": {"a": 5.834, "b": 12.132, "c": 15.038}, "sites": [["Ba", "4i", 0, 0, 0.1468], ["Ba", "8l", 0, 0.2395, 0.351], ["Mg", "2b", 0, 0.5, 0.5], ["Mg", "4f", 0.2532, 0.5, 0], ["Mg", "4g", 0, 0.2323, 0], ["Mg", "4j", 0.5, 0, 0.2789], ["F", "4i", 0, 0, 0.4113], ["F", "4j", 0.5, 0, 0.1303], ["F", "4j", 0.5, 0, 0.4108], ["F", "8l", 0, 0.2193, 0.1274], ["F", "8n", 0.2507, 0.1123, 0], ["F", "8n", 0.2562, 0.3367, 0], ["F", "16o", 0.2322, 0.3865, 0.2421]], "relaxed_in": "r²SCAN", "starting_structure": "a calculated one from the Materials Project"}, "values": {"infrared_active_lines": 50, "strongest_line_cm-1": 451, "its_intensity_km_per_mol": 847, "total_intensity_km_per_mol": 9700, "highest_polar_longitudinal_frequency_cm-1": 583, "lines": [{"frequency_cm-1": 9, "symmetry": "B3g", "relative_intensity": null, "raman_active": true, "kinetic_energy": "F 53%, Ba 37%"}, {"frequency_cm-1": 47, "symmetry": "B3g", "relative_intensity": null, "raman_active": true, "kinetic_energy": "Ba 53%, F 47%"}, {"frequency_cm-1": 60, "symmetry": "Au", "relative_intensity": null, "raman_active": false, "kinetic_energy": "Ba 79%, F 21%"}, {"frequency_cm-1": 66, "symmetry": "B1g", "relative_intensity": null, "raman_active": true, "kinetic_energy": "F 86%"}, {"frequency_cm-1": 67, "symmetry": "B2g", "relative_intensity": null, "raman_active": true, "kinetic_energy": "F 59%, Ba 40%"}, {"frequency_cm-1": 70, "symmetry": "B2u (∥ b)", "relative_intensity": 3, "raman_active": false, "kinetic_energy": "Ba 71%, F 26%"}, {"frequency_cm-1": 71, "symmetry": "B1u (∥ c)", "relative_intensity": 5, "raman_active": false, "kinetic_energy": "Ba 77%, F 17%"}, {"frequency_cm-1": 71, "symmetry": "B3u (∥ a)", "relative_intensity": 25, "raman_active": false, "kinetic_energy": "Ba 71%, F 27%"}, {"frequency_cm-1": 72, "symmetry": "Ag", "relative_intensity": null, "raman_active": true, "kinetic_energy": "Ba 90%"}, {"frequency_cm-1": 81, "symmetry": "B2g", "relative_intensity": null, "raman_active": true, "kinetic_energy": "Ba 88%"}, {"frequency_cm-1": 85, "symmetry": "B2u (∥ b)", "relative_intensity": 33, "raman_active": false, "kinetic_energy": "Ba 48%, F 39%"}, {"frequency_cm-1": 93, "symmetry": "B1g", "relative_intensity": null, "raman_active": true, "kinetic_energy": "Ba 80%, F 19%"}, {"frequency_cm-1": 94, "symmetry": "B3g", "relative_intensity": null, "raman_active": true, "kinetic_energy": "Ba 62%, F 37%"}, {"frequency_cm-1": 96, "symmetry": "B2g", "relative_intensity": null, "raman_active": true, "kinetic_energy": "F 53%, Ba 43%"}, {"frequency_cm-1": 97, "symmetry": "B1u (∥ c)", "relative_intensity": 35, "raman_active": false, "kinetic_energy": "Ba 63%, F 30%"}, {"frequency_cm-1": 99, "symmetry": "Au", "relative_intensity": null, "raman_active": false, "kinetic_energy": "F 84%, Ba 16%"}, {"frequency_cm-1": 100, "symmetry": "B3u (∥ a)", "relative_intensity": 21, "raman_active": false, "kinetic_energy": "F 43%, Ba 35%, Mg 22%"}, {"frequency_cm-1": 101, "symmetry": "Ag", "relative_intensity": null, "raman_active": true, "kinetic_energy": "Ba 97%"}, {"frequency_cm-1": 114, "symmetry": "B1u (∥ c)", "relative_intensity": 8, "raman_active": false, "kinetic_energy": "F 48%, Ba 35%, Mg 16%"}, {"frequency_cm-1": 117, "symmetry": "B3u (∥ a)", "relative_intensity": 23, "raman_active": false, "kinetic_energy": "F 73%"}, {"frequency_cm-1": 117, "symmetry": "B3g", "relative_intensity": null, "raman_active": true, "kinetic_energy": "Ba 77%, F 22%"}, {"frequency_cm-1": 123, "symmetry": "B2u (∥ b)", "relative_intensity": 0, "raman_active": false, "kinetic_energy": "Ba 55%, F 43%"}, {"frequency_cm-1": 123, "symmetry": "B1g", "relative_intensity": null, "raman_active": true, "kinetic_energy": "F 90%"}, {"frequency_cm-1": 126, "symmetry": "B3g", "relative_intensity": null, "raman_active": true, "kinetic_energy": "Ba 54%, F 44%"}, {"frequency_cm-1": 130, "symmetry": "Ag", "relative_intensity": null, "raman_active": true, "kinetic_energy": "Ba 94%"}, {"frequency_cm-1": 131, "symmetry": "B1u (∥ c)", "relative_intensity": 25, "raman_active": false, "kinetic_energy": "Ba 61%, F 28%"}, {"frequency_cm-1": 140, "symmetry": "B2u (∥ b)", "relative_intensity": 15, "raman_active": false, "kinetic_energy": "F 56%, Ba 35%"}, {"frequency_cm-1": 150, "symmetry": "B3u (∥ a)", "relative_intensity": 4, "raman_active": false, "kinetic_energy": "F 84%"}, {"frequency_cm-1": 156, "symmetry": "Au", "relative_intensity": null, "raman_active": false, "kinetic_energy": "F 96%"}, {"frequency_cm-1": 158, "symmetry": "B2g", "relative_intensity": null, "raman_active": true, "kinetic_energy": "F 83%"}, {"frequency_cm-1": 163, "symmetry": "B2u (∥ b)", "relative_intensity": 21, "raman_active": false, "kinetic_energy": "F 75%"}, {"frequency_cm-1": 165, "symmetry": "B1g", "relative_intensity": null, "raman_active": true, "kinetic_energy": "F 97%"}, {"frequency_cm-1": 166, "symmetry": "B3u (∥ a)", "relative_intensity": 42, "raman_active": false, "kinetic_energy": "F 87%"}, {"frequency_cm-1": 173, "symmetry": "B3g", "relative_intensity": null, "raman_active": true, "kinetic_energy": "F 93%"}, {"frequency_cm-1": 174, "symmetry": "B2u (∥ b)", "relative_intensity": 6, "raman_active": false, "kinetic_energy": "F 93%"}, {"frequency_cm-1": 179, "symmetry": "B2g", "relative_intensity": null, "raman_active": true, "kinetic_energy": "F 70%, Mg 17%"}, {"frequency_cm-1": 186, "symmetry": "B3g", "relative_intensity": null, "raman_active": true, "kinetic_energy": "F 88%"}, {"frequency_cm-1": 189, "symmetry": "Ag", "relative_intensity": null, "raman_active": true, "kinetic_energy": "F 76%"}, {"frequency_cm-1": 194, "symmetry": "B2u (∥ b)", "relative_intensity": 11, "raman_active": false, "kinetic_energy": "F 84%"}, {"frequency_cm-1": 194, "symmetry": "B1u (∥ c)", "relative_intensity": 9, "raman_active": false, "kinetic_energy": "F 73%, Mg 27%"}, {"frequency_cm-1": 197, "symmetry": "B2g", "relative_intensity": null, "raman_active": true, "kinetic_energy": "F 91%"}, {"frequency_cm-1": 197, "symmetry": "B3u (∥ a)", "relative_intensity": 11, "raman_active": false, "kinetic_energy": "F 85%"}, {"frequency_cm-1": 202, "symmetry": "B1g", "relative_intensity": null, "raman_active": true, "kinetic_energy": "F 81%"}, {"frequency_cm-1": 204, "symmetry": "Au", "relative_intensity": null, "raman_active": false, "kinetic_energy": "F 99%"}, {"frequency_cm-1": 209, "symmetry": "B3g", "relative_intensity": null, "raman_active": true, "kinetic_energy": "F 81%, Mg 18%"}, {"frequency_cm-1": 209, "symmetry": "Ag", "relative_intensity": null, "raman_active": true, "kinetic_energy": "F 67%, Mg 31%"}, {"frequency_cm-1": 216, "symmetry": "B3u (∥ a)", "relative_intensity": 6, "raman_active": false, "kinetic_energy": "F 88%"}, {"frequency_cm-1": 216, "symmetry": "B2g", "relative_intensity": null, "raman_active": true, "kinetic_energy": "F 92%"}, {"frequency_cm-1": 217, "symmetry": "B3g", "relative_intensity": null, "raman_active": true, "kinetic_energy": "F 91%"}, {"frequency_cm-1": 218, "symmetry": "Au", "relative_intensity": null, "raman_active": false, "kinetic_energy": "F 100%"}, {"frequency_cm-1": 220, "symmetry": "B2u (∥ b)", "relative_intensity": 19, "raman_active": false, "kinetic_energy": "F 88%"}, {"frequency_cm-1": 222, "symmetry": "B1g", "relative_intensity": null, "raman_active": true, "kinetic_energy": "F 93%"}, {"frequency_cm-1": 233, "symmetry": "B3u (∥ a)", "relative_intensity": 0, "raman_active": false, "kinetic_energy": "F 90%"}, {"frequency_cm-1": 236, "symmetry": "Ag", "relative_intensity": null, "raman_active": true, "kinetic_energy": "F 88%"}, {"frequency_cm-1": 236, "symmetry": "B1u (∥ c)", "relative_intensity": 31, "raman_active": false, "kinetic_energy": "F 79%, Mg 19%"}, {"frequency_cm-1": 240, "symmetry": "B1u (∥ c)", "relative_intensity": 0, "raman_active": false, "kinetic_energy": "F 65%, Mg 34%"}, {"frequency_cm-1": 243, "symmetry": "B3g", "relative_intensity": null, "raman_active": true, "kinetic_energy": "F 95%"}, {"frequency_cm-1": 247, "symmetry": "B1g", "relative_intensity": null, "raman_active": true, "kinetic_energy": "F 55%, Mg 44%"}, {"frequency_cm-1": 255, "symmetry": "Au", "relative_intensity": null, "raman_active": false, "kinetic_energy": "F 100%"}, {"frequency_cm-1": 258, "symmetry": "B2u (∥ b)", "relative_intensity": 33, "raman_active": false, "kinetic_energy": "F 81%, Mg 19%"}, {"frequency_cm-1": 266, "symmetry": "B2g", "relative_intensity": null, "raman_active": true, "kinetic_energy": "F 92%"}, {"frequency_cm-1": 270, "symmetry": "B2g", "relative_intensity": null, "raman_active": true, "kinetic_energy": "F 71%, Mg 29%"}, {"frequency_cm-1": 274, "symmetry": "B2u (∥ b)", "relative_intensity": 56, "raman_active": false, "kinetic_energy": "F 62%, Mg 37%"}, {"frequency_cm-1": 275, "symmetry": "Ag", "relative_intensity": null, "raman_active": true, "kinetic_energy": "F 60%, Mg 40%", "motion": "stretches Mg–F"}, {"frequency_cm-1": 276, "symmetry": "B1u (∥ c)", "relative_intensity": 46, "raman_active": false, "kinetic_energy": "F 86%"}, {"frequency_cm-1": 278, "symmetry": "Ag", "relative_intensity": null, "raman_active": true, "kinetic_energy": "F 89%"}, {"frequency_cm-1": 285, "symmetry": "B3g", "relative_intensity": null, "raman_active": true, "kinetic_energy": "F 94%"}, {"frequency_cm-1": 292, "symmetry": "B2g", "relative_intensity": null, "raman_active": true, "kinetic_energy": "F 98%"}, {"frequency_cm-1": 293, "symmetry": "B3g", "relative_intensity": null, "raman_active": true, "kinetic_energy": "F 81%, Mg 18%"}, {"frequency_cm-1": 294, "symmetry": "B2u (∥ b)", "relative_intensity": 7, "raman_active": false, "kinetic_energy": "F 71%, Mg 28%"}, {"frequency_cm-1": 294, "symmetry": "B3u (∥ a)", "relative_intensity": 0, "raman_active": false, "kinetic_energy": "F 75%, Mg 25%"}, {"frequency_cm-1": 301, "symmetry": "B1u (∥ c)", "relative_intensity": 10, "raman_active": false, "kinetic_energy": "F 91%"}, {"frequency_cm-1": 304, "symmetry": "Ag", "relative_intensity": null, "raman_active": true, "kinetic_energy": "F 87%"}, {"frequency_cm-1": 306, "symmetry": "B1u (∥ c)", "relative_intensity": 53, "raman_active": false, "kinetic_energy": "F 79%, Mg 21%"}, {"frequency_cm-1": 311, "symmetry": "B2g", "relative_intensity": null, "raman_active": true, "kinetic_energy": "F 74%, Mg 24%"}, {"frequency_cm-1": 321, "symmetry": "B3u (∥ a)", "relative_intensity": 60, "raman_active": false, "kinetic_energy": "F 54%, Mg 45%"}, {"frequency_cm-1": 323, "symmetry": "B2u (∥ b)", "relative_intensity": 5, "raman_active": false, "kinetic_energy": "F 90%"}, {"frequency_cm-1": 325, "symmetry": "Au", "relative_intensity": null, "raman_active": false, "kinetic_energy": "F 99%", "motion": "stretches Mg–F"}, {"frequency_cm-1": 330, "symmetry": "B1g", "relative_intensity": null, "raman_active": true, "kinetic_energy": "F 100%", "motion": "stretches Mg–F"}, {"frequency_cm-1": 336, "symmetry": "B3u (∥ a)", "relative_intensity": 4, "raman_active": false, "kinetic_energy": "F 80%, Mg 20%", "motion": "stretches Mg–F"}, {"frequency_cm-1": 336, "symmetry": "B1u (∥ c)", "relative_intensity": 1, "raman_active": false, "kinetic_energy": "F 95%"}, {"frequency_cm-1": 337, "symmetry": "Ag", "relative_intensity": null, "raman_active": true, "kinetic_energy": "F 86%"}, {"frequency_cm-1": 338, "symmetry": "B3g", "relative_intensity": null, "raman_active": true, "kinetic_energy": "F 92%"}, {"frequency_cm-1": 346, "symmetry": "B2u (∥ b)", "relative_intensity": 5, "raman_active": false, "kinetic_energy": "F 75%, Mg 22%"}, {"frequency_cm-1": 347, "symmetry": "Ag", "relative_intensity": null, "raman_active": true, "kinetic_energy": "F 92%"}, {"frequency_cm-1": 351, "symmetry": "B1g", "relative_intensity": null, "raman_active": true, "kinetic_energy": "F 98%", "motion": "stretches Mg–F"}, {"frequency_cm-1": 379, "symmetry": "B2u (∥ b)", "relative_intensity": 4, "raman_active": false, "kinetic_energy": "F 80%, Mg 20%", "motion": "stretches Mg–F"}, {"frequency_cm-1": 379, "symmetry": "Ag", "relative_intensity": null, "raman_active": true, "kinetic_energy": "F 83%, Mg 16%"}, {"frequency_cm-1": 386, "symmetry": "B3u (∥ a)", "relative_intensity": 5, "raman_active": false, "kinetic_energy": "F 77%, Mg 23%", "motion": "stretches Mg–F"}, {"frequency_cm-1": 394, "symmetry": "B1u (∥ c)", "relative_intensity": 38, "raman_active": false, "kinetic_energy": "F 63%, Mg 37%", "motion": "stretches Mg–F"}, {"frequency_cm-1": 397, "symmetry": "Ag", "relative_intensity": null, "raman_active": true, "kinetic_energy": "F 93%", "motion": "stretches Mg–F"}, {"frequency_cm-1": 407, "symmetry": "B1g", "relative_intensity": null, "raman_active": true, "kinetic_energy": "Mg 86%", "motion": "stretches Mg–F"}, {"frequency_cm-1": 412, "symmetry": "B1u (∥ c)", "relative_intensity": 1, "raman_active": false, "kinetic_energy": "F 81%, Mg 19%", "motion": "stretches Mg–F"}, {"frequency_cm-1": 422, "symmetry": "B2g", "relative_intensity": null, "raman_active": true, "kinetic_energy": "F 67%, Mg 33%", "motion": "stretches Mg–F"}, {"frequency_cm-1": 427, "symmetry": "B3u (∥ a)", "relative_intensity": 79, "raman_active": false, "kinetic_energy": "Mg 58%, F 41%", "motion": "stretches Mg–F"}, {"frequency_cm-1": 432, "symmetry": "B2u (∥ b)", "relative_intensity": 4, "raman_active": false, "kinetic_energy": "Mg 76%, F 24%", "motion": "stretches Mg–F"}, {"frequency_cm-1": 434, "symmetry": "Ag", "relative_intensity": null, "raman_active": true, "kinetic_energy": "F 93%", "motion": "stretches Mg–F"}, {"frequency_cm-1": 447, "symmetry": "B3u (∥ a)", "relative_intensity": 18, "raman_active": false, "kinetic_energy": "Mg 50%, F 50%", "motion": "stretches Mg–F"}, {"frequency_cm-1": 451, "symmetry": "B2u (∥ b)", "relative_intensity": 100, "raman_active": false, "kinetic_energy": "F 68%, Mg 32%", "motion": "stretches Mg–F"}, {"frequency_cm-1": 464, "symmetry": "Ag", "relative_intensity": null, "raman_active": true, "kinetic_energy": "F 84%, Mg 15%", "motion": "stretches Mg–F"}, {"frequency_cm-1": 464, "symmetry": "B3u (∥ a)", "relative_intensity": 39, "raman_active": false, "kinetic_energy": "Mg 56%, F 43%", "motion": "stretches Mg–F"}, {"frequency_cm-1": 469, "symmetry": "B2g", "relative_intensity": null, "raman_active": true, "kinetic_energy": "Mg 59%, F 41%", "motion": "stretches Mg–F"}, {"frequency_cm-1": 472, "symmetry": "B1g", "relative_intensity": null, "raman_active": true, "kinetic_energy": "F 68%, Mg 32%", "motion": "stretches Mg–F"}, {"frequency_cm-1": 475, "symmetry": "B2u (∥ b)", "relative_intensity": 40, "raman_active": false, "kinetic_energy": "Mg 51%, F 49%", "motion": "stretches Mg–F"}, {"frequency_cm-1": 476, "symmetry": "B3u (∥ a)", "relative_intensity": 54, "raman_active": false, "kinetic_energy": "F 70%, Mg 30%", "motion": "stretches Mg–F"}, {"frequency_cm-1": 476, "symmetry": "Ag", "relative_intensity": null, "raman_active": true, "kinetic_energy": "F 98%", "motion": "stretches Mg–F"}, {"frequency_cm-1": 482, "symmetry": "B3g", "relative_intensity": null, "raman_active": true, "kinetic_energy": "Mg 58%, F 42%", "motion": "stretches Mg–F"}, {"frequency_cm-1": 495, "symmetry": "B1u (∥ c)", "relative_intensity": 24, "raman_active": false, "kinetic_energy": "Mg 58%, F 42%", "motion": "stretches Mg–F"}, {"frequency_cm-1": 513, "symmetry": "Ag", "relative_intensity": null, "raman_active": true, "kinetic_energy": "F 71%, Mg 29%", "motion": "stretches Mg–F"}, {"frequency_cm-1": 516, "symmetry": "B1u (∥ c)", "relative_intensity": 5, "raman_active": false, "kinetic_energy": "F 53%, Mg 46%", "motion": "stretches Mg–F"}, {"frequency_cm-1": 519, "symmetry": "B2u (∥ b)", "relative_intensity": 23, "raman_active": false, "kinetic_energy": "F 64%, Mg 36%", "motion": "stretches Mg–F"}, {"frequency_cm-1": 520, "symmetry": "Ag", "relative_intensity": null, "raman_active": true, "kinetic_energy": "Mg 81%, F 19%", "motion": "stretches Mg–F"}, {"frequency_cm-1": 536, "symmetry": "B1u (∥ c)", "relative_intensity": 77, "raman_active": false, "kinetic_energy": "Mg 62%, F 37%", "motion": "stretches Mg–F"}, {"frequency_cm-1": 554, "symmetry": "B3g", "relative_intensity": null, "raman_active": true, "kinetic_energy": "Mg 59%, F 40%", "motion": "stretches Mg–F"}]}, "ground_state": {"method": "r²SCAN", "program": "dft", "energy_above_hull_meV_per_atom": 1, "magnetic_order": "none"}, "notes_on_the_results": {"notes": ["The Born charges, as means over directions and each element's atoms, are 2.63 for Ba, 2.02 for Mg and −1.15 for F. A line's dipole needn't follow from the mean Born charges, since their principal values run from −1.41 to −0.84 for F.", "The lowest vibration at Γ, at 9 cm⁻¹, is too near zero to tell whether the crystal would distort."]}, "run_times": {"this_property": ["r²SCAN DFPT Γ-point phonons, permittivity and Born charges with their ground state (39 atoms, 24 k-points, further k-points of its own for the field's response): 12 min on 4 vCPUs (Intel Xeon Platinum 8488C)."]}}